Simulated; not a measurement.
{"formula": "Ba4Mg", "space_group": "I4/mmm", "property": "electron–phonon coupling and superconductivity", "method": {"name": "An attempt at harmonic phonons and their coupling to the electrons by linear response in r²SCAN, without spin–orbit coupling", "program": "dft", "known_error": "In our tests, several metals that have been made had an imaginary phonon in PBEsol, and of the 48 that didn't, three had one in r²SCAN."}, "notes": ["The run wasn't on the structure given, but on the one to which it relaxes again in r²SCAN without moments."], "caution": "The crystal's structure or ground state is in some doubt; see the notes after the results.", "structure": {"cell": {"a": 4.406, "c": 29.776}, "sites": [["Ba", "4e", 0, 0, 0.1908], ["Ba", "4e", 0, 0, 0.4297], ["Mg", "2a", 0, 0, 0]], "relaxed_in": "r²SCAN", "starting_structure": "a calculated one from the Alexandria database"}, "values": {"electron_phonon_coupling_lambda": null, "superconducting_temperature_K": null}, "ground_state": {"method": "r²SCAN", "program": "dft", "energy_above_hull_meV_per_atom": 0, "magnetic_order": "ferromagnetic", "kind_of_order_is_decided_in_this_method": false}, "notes_on_the_results": {"notes": ["No value is given. The ground state has moments, which a run in PBEsol didn't keep, and this calculation is of the crystal without them.", "In r²SCAN it has an imaginary harmonic phonon, of 0.5i meV at q = (0.33, 0, 1) in the reciprocal axes of the cell that is given, which is small enough to be an error of the meshes or the functional. In that phonon, Ba has 100% of the atoms' mean square displacement. That displacement is 100% in the plane of a and b. Of the mean square motion between Ba and its nearest neighbours (Ba and Mg), 13% is along the bonds and the rest across them. The interpolated phonons have a larger imaginary one, of 0.6i meV, which may be a real instability or the interpolation's fault. There were 2 runs, in which the phonons' mesh, the k-points and the Fermi surface's mesh stood for supercells of the following widths. At 13, 27 and 80 Å, a calculated phonon was imaginary, at 0.5i meV. At 13, 40 and 80 Å, the same happened.", "The remaining notes are on the crystal's structure and ground state.", "The magnetic order is undecided, since a rougher run with opposed spins, which are slight within the atomic spheres, ended near or below parallel spins and wasn't followed up. DFT often gives a metal weak moments that the real one lacks, so this one's may not be real."]}, "run_times": {"this_property": ["r²SCAN single point (5 atoms, 49 k-points): 6 s on 4 vCPUs (Intel Xeon).", "r²SCAN relaxation (5 atoms, 144 k-points, 5 steps): 14 s on 4 vCPUs (Intel Xeon).", "r²SCAN relaxation (5 atoms, 324 k-points, 2 steps): 6 s on 16 vCPUs (Intel Xeon).", "r²SCAN DFPT electron–phonon coupling with its ground state, Boltzmann resistivity and Eliashberg equations, completed despite an imaginary phonon, 2 runs (5 atoms, 9-point q-mesh, 1,944-point fine k- and q-mesh): 14 min (72 k-points) and 20 min (243 k-points) on 16 vCPUs.", "Together these used 9.1 vCPU-hours."]}}